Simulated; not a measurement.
{"formula": "Zn3BeTe4", "space_group": "P-43m", "property": "point defect", "of": {"defect": "N on Te's site"}, "method": {"name": "HSE06 supercell at one k-point, with the atoms held where r²SCAN+rVV10 left them after a search in PBEsol, and corrected for its size", "program": "VASP 6.6.1, with our DFT code for the band gap and the permittivities, and pydefect 0.10.1 for the correction"}, "notes": ["Charges from +3 to −1 were calculated, in a supercell of 48 atoms whose images lie 10.3 Å apart. There, at one mean-value k-point, away from Γ, VASP relaxed 14 defect structures with PBEsol, and then, with r²SCAN+rVV10, the best at each charge that the defect held. A relaxation stops, often at its first step in the second functional, once it is predicted to gain under 4 meV more in the first or 8 meV in the second, and that gain is counted. One that runs out of steps may have up to 50 meV left. The size correction (after Kumagai and Oba) uses a static permittivity of 9.8.", "Only the nearest neighbours are listed, so longer bonds may be left out.", "The remaining notes are on the crystal's structure and ground state.", "The gap in r²SCAN+rVV10 is typically 20 to 30% too narrow, by our tests.", "With spin–orbit coupling a gap in r²SCAN+rVV10 is usually too narrow, so it needn't be nearer the real one than the gap without."], "caution": "Some of these results are doubtful; see the notes after them.", "structure": {"cell": {"a": 5.972}, "sites": [["Zn", "3c", 0, 0.5, 0.5], ["Be", "1a", 0, 0, 0], ["Te", "4e", 0.2393, 0.2393, 0.2393]], "relaxed_in": "r²SCAN+rVV10", "starting_structure": "a calculated one, made by putting other elements into a structure from the Materials Project or the Crystallography Open Database and relaxing it with the learned potential PET-OMat"}, "values": {"host_band_gap_eV": 2.78, "stable_charges": [0, -1], "transition_levels": [{"charges": "0/-1", "above_valence_band_eV": 0.1, "below_conduction_band_eV": 2.68, "kind": "shallow acceptor"}]}, "ground_state": {"method": "r²SCAN+rVV10", "program": "our DFT code", "energy_above_hull_meV_per_atom": 12, "magnetic_order": "none"}, "notes_on_the_results": {"notes": ["VASP then ran HSE06 on two of the defect's structures and on the perfect cell, with the atoms held. Those are the states that were stable in r²SCAN or might become so, and the hybrid hasn't tested any other charge. The valence-band top is the perfect cell's highest level, moved by r²SCAN's step from its k-point to the true top, and the gap of 2.8 eV is HSE06's by our DFT code. These values leave out spin–orbit coupling, which narrows the ground state's gap by 0.28 eV.", "As the Fermi level rises through the gap, the defect's charge goes from 0 to −1. (0/−1) is shallow: no deeper state of its hole was found, and a hydrogen-like model with a calculated band mass of 0.68 free-electron masses binds it by roughly 0.095 eV. No positive state was found to be stable in the gap.", "Counting from the valence-band top, the study from r²SCAN+rVV10's energies, in the same gap, has (0/−1) shallow, about 0.095 eV from the valence-band top by a hydrogen-like model.", "At a charge of −1, it has 1 Be at 1.65 Å and 3 Zn at 2.00 Å, where Te had 1 Be at 2.48 Å and 3 Zn at 2.63 Å, and one Be atom has moved 0.8 Å towards the defect's site.", "A shallow level's depth isn't the hybrid's own, since the model takes its mass and permittivity from the study in r²SCAN. HSE06 often makes so wide a gap too narrow, by a few tenths of an eV or, in the widest, by over 2 eV, so levels may lie further from one edge or both than is given, and one just inside the true gap may be missed."], "on_the_method": {"known_error": "Only two deep acceptors' levels were checked, which were 0.06 and 0.13 eV deeper than measured."}}, "run_times": {"this_property": ["Our DFT code, r²SCAN single point, 2 runs (8 atoms): 6 s (54 k-points) and 8 s (256 k-points) on 4 vCPUs (AMD EPYC).", "Our DFT code, r²SCAN single point with band energies, 2 runs (8 atoms, 54 k-points): 5 s (bands at 4 k-points) and 8 s (bands at 19 k-points) on 4 vCPUs (AMD EPYC).", "Our DFT code, HSE06 single point (8 atoms, 54 k-points): 18 s on 16 vCPUs (AMD EPYC).", "Our DFT code, r²SCAN single point with band energies (8 atoms, 5×5×5 k-mesh, bands at 4 k-points): 9 s on 4 vCPUs (AMD EPYC).", "Our DFT code, r²SCAN DFPT Γ-point phonons, permittivity and Born charges with their ground state (8 atoms, 5×5×5 k-mesh, further k-points of its own for the field's response): 93 s on 4 vCPUs (Intel Xeon Platinum 8124M).", "pydefect, finite-size charge corrections, 16 runs: 2 to 3 s each on 4 vCPUs (Intel Xeon), summing to 33 s.", "Its runs, timed or not, include those on the perfect crystal, and the semilocal search for the defect's structures."]}}